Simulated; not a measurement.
{"formula": "CrCo3P4", "space_group": "Pm", "property": "surface energy and work function", "of": {"face": "(0 0 1)", "terminations": ["half a plane of P, with Co at 0.71 Å and Co at 1.21 Å beneath it as cut", "half a plane of P, with P at 0.88 Å and Cr at 1.55 Å beneath it as cut"]}, "method": {"name": "r²SCAN on a slab", "program": "dft"}, "notes": ["The cut leaves half of one plane on each side, and a face that ends in a whole plane can have very different values.", "The cut breaks 27.8 Co–P (2.22 to 2.38 Å), 12.3 Cr–Co (2.77 Å) and 3.1 Cr–P (2.20 Å) bonds per nm², for the two new faces together.", "The slab's two sides differ, so its energy and stress are their means, and any pair of numbers is in the order of the terminations.", "The slab is bare and stoichiometric. A learned potential (PET-OMat) chose its cut and starting positions, from which r²SCAN relaxed it, with its middle held.", "The remaining notes are on the crystal's structure and ground state.", "r²SCAN puts the magnetic metals Cr, Fe and Co too low in energy beside many of their compounds, so one that has been made can seem unstable, most of all where that element is among its competing phases."], "caution": "Some of these results are doubtful; see the notes after them.", "structure": {"cell": {"a": 5.082, "b": 3.19, "c": 5.669, "beta": 90.32}, "sites": [["Cr", "1a", 0, 0, 0], ["Co", "1a", 0.4966, 0, 0.1077], ["Co", "1b", 0.4976, 0.5, 0.5134], ["Co", "1b", 0.9989, 0.5, 0.6007], ["P", "1a", 0.182, 0, 0.3796], ["P", "1a", 0.6908, 0, 0.7262], ["P", "1b", 0.3072, 0.5, 0.8812], ["P", "1b", 0.7997, 0.5, 0.2341]], "relaxed_in": "r²SCAN", "starting_structure": "a calculated one, made by putting other elements into a structure from the Materials Project or the Crystallography Open Database and relaxing it with the learned potential PET-OMat", "slab": {"atoms": 32, "thickness_A": 11.3, "surface_cell": {"a": 6.0, "b": 6.0, "gamma": 115.8}}}, "values": {"mean_surface_energy_J_per_m2": null, "work_function_eV": null}, "ground_state": {"method": "r²SCAN", "program": "dft", "energy_above_hull_meV_per_atom": 21, "magnetic_order": "antiferromagnetic"}, "notes_on_the_results": {"notes": ["The slab, or the cell that it's set against, may not have kept the crystal's state of spins and orbitals. So its figures are unreliable, and none is given as a value.", "The remaining notes are on the crystal's structure and ground state.", "Only some starts reach its moments, and DFT often gives such a metal moments that the real one lacks, so this one's may not be real."], "on_the_method": {"known_error": "None applies, since it gives no value."}}, "run_times": {"this_property": ["The learned potential PET-OMat, first guess at the structure, which DFT may not use (16 atoms): 12 s on 4 vCPUs (AMD EPYC).", "The learned potential PET-OMat, screening and relaxations of candidate slabs, 4 runs: from 2.6 min (at most 96 atoms, 1 face) to 4.6 min (at most 96 atoms, 13 faces) on 16 vCPUs (AMD EPYC), summing to 13 min.", "r²SCAN relaxation in a fixed cell, 4 runs (spin-polarised, cell with vacuum): from 2.7 min (32 atoms, 36 k-points, 7 steps) to 7.8 min (64 atoms, 24 k-points, 5 steps) on 16 vCPUs (Intel Xeon), summing to 18 min.", "r²SCAN single point, 7 runs (spin-polarised): from 1.9 min (32 atoms, 81 k-points, cell with vacuum) to 8.2 min (64 atoms, 54 k-points, cell with vacuum) on 16 vCPUs, summing to 28 min.", "Together these used 16 vCPU-hours.", "These runs were for 4 cuts of its faces together."]}}